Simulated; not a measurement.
{"formula": "PaOAt2", "space_group": "R3m", "property": "magnetic ground state among collinear orders", "method": {"name": "r²SCAN+rVV10", "program": "dft", "known_error": "On compounds of Ce, Yb and the actinides in our tests, it told rightly whether a magnet has a net moment or is an antiferromagnet in 29 of 41, and gave moments to 30 of 43 that have no magnetic order."}, "notes": ["The moments are spins alone, and a site's is that within a sphere whose radius is about 0.4 of its atom's shortest bond.", "The values with spin–orbit coupling rest on a further run, with no atom moved and the spins started along c. All the others leave it out.", "Nearly all the compounds of At from which the hull is built are copies of like elements' compounds, so a missing competing phase is likelier than usual.", "Few compounds of Pa have been made, so a missing competing phase is likelier than usual.", "Spin–orbit coupling, left out unless a result names it, is strong in At. In our r²SCAN tests it raised four astatides' formation energies by 0.2 eV per At atom, lowered KAtF₄'s by as much, and narrowed the astatides' gaps by up to 0.9 eV.", "A partly filled 5f shell has several states in r²SCAN, and a calculation can end in one that is up to 0.1 eV per atom above the lowest, with another gap and another ranking of the magnetic orders.", "The moments on protactinium are the spins alone, without the orbital moment, which opposes the spin and is usually as large or larger. The real moments on protactinium, and their order, may be quite different, or they may vanish.", "r²SCAN puts the filled 5f levels of protactinium too high and the empty ones too low, so the real gap may be much wider than r²SCAN's.", "With spin–orbit coupling a gap in r²SCAN+rVV10 is usually too narrow, so it needn't be nearer the real one than the gap without."], "caution": "Some of these results are doubtful; see the notes after them.", "structure": {"cell": {"a": 3.93, "c": 25.525}, "sites": [["Pa", "3a", 0, 0, 0], ["O", "3a", 0, 0, 0.3333], ["At", "3a", 0, 0, 0.5696], ["At", "3a", 0, 0, 0.7636]], "relaxed_in": "r²SCAN+rVV10", "starting_structure": "a guess, made by putting other elements into another crystal's structure, with its cell estimated from like compounds, by learned potentials and a fit to DFT's volumes"}, "values": {"magnetic_order": "ferromagnetic", "kind_of_order_is_decided_in_this_method": false, "net_moment_μB_per_formula_unit": 1.0, "magnetisation_T": 0.1, "site_moments_μB": {"Pa": 0.66}, "with_spin_orbit": {"sizes_of_spin_moments_μB": {"Pa": 0.6}, "net_spin_moment_μB_per_formula_unit": 0.97}, "without_it_on_the_same_k_points": {"sizes_of_spin_moments_μB": {"Pa": 0.66}, "net_spin_moment_μB_per_formula_unit": 1.0}}, "ground_state": {"method": "r²SCAN+rVV10", "program": "dft", "energy_above_hull_meV_per_atom": 0}, "notes_on_the_results": {"notes": ["By their coarse meshes of k-points, the list's energies can be several meV off.", "The magnetic order is undecided, since the lowest states are too close to rank with confidence. One of them has opposed spins and no net moment, and the values are for another.", "This is the lowest state found from ten collinear starts. The list's distances and energies, per Pa, are from rougher runs with fewer k-points, on the structure relaxed from parallel spins. With the two compared states relaxed and with the full k-points, the best other state lies 0.2 meV per Pa higher. The list leaves out further states, from +79 up."]}}